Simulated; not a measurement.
{"formula": "TiO2", "space_group": "P3_121", "property": "elastic stiffness", "method": {"name": "r²SCAN, from the stresses under strains of about 1% with the atoms relaxed, at 0 K", "program": "dft", "known_error": "In our tests of r²SCAN on semiconductors and insulators without moments, the bulk modulus was typically 6% from the measured one (167 crystals), and the shear modulus 4%, mostly too high (57)."}, "notes": ["The constants are the independent ones, in Voigt's notation, with x along a and y in the plane of a and b.", "The first three moduli are a polycrystal's, as Hill's means of Reuss's and Voigt's bounds, and they give the sound speeds and the Debye temperature. The hydrostatic bulk modulus is a single crystal's, in the limit of zero pressure. The minimum conductivity is Cahill's estimate of what vibrations alone would carry in the same solid fully disordered, at high temperature, and isn't the crystal's.", "An elastically stable crystal can still have unstable vibrations.", "The remaining notes are on the crystal's structure and ground state.", "In a wide-gap oxide of Ti, V, Nb, Ta, Mo or W, the gap in r²SCAN is typically 0 to 15% below the measured edge of absorption, by our tests."], "caution": "Some of these results are doubtful; see the notes after them.", "structure": {"cell": {"a": 5.554, "c": 6.05}, "sites": [["Ti", "3a", 0.4653, 0, "1/3"], ["O", "6c", 0.1454, 0.7268, 0.4518]], "relaxed_in": "r²SCAN", "starting_structure": "a calculated one from the Alexandria database"}, "values": {"bulk_modulus_GPa": 7.3, "shear_modulus_GPa": 10.6, "young_modulus_GPa": 21.4, "poisson_ratio": 0.01, "elastically_stable": true, "elastic_constants_GPa": {"C11": 25.5, "C12": 2.2, "C13": -4.3, "C33": 28.0, "C44": 13.0, "C14": -8.2}, "density_g_per_cm3": 2.46, "hydrostatic_bulk_modulus_GPa": 7.3, "bulk_modulus_bounds_GPa": [7.3, 7.3], "shear_modulus_bounds_GPa": [7.9, 13.2], "universal_anisotropy_index": 3.4, "bulk_over_shear_modulus": 0.7, "young_moduli_along_x_y_z_GPa": [17.4, 17.4, 26.7], "linear_compressibilities_along_x_y_z_per_TPa": [43.7, 43.7, 49.1], "longitudinal_sound_speed_km_per_s": 2.95, "transverse_sound_speed_km_per_s": 2.07, "mean_sound_speed_km_per_s": 2.25, "debye_temperature_K": 256, "minimum_lattice_thermal_conductivity_W_per_m_K": 0.58}, "measured": ["Measured on TiO2 (phase not stated): Debye temperature 760 K (limit as T approaches 0 K).", "Measured on TiO2 (phase not stated): Debye temperature 760 K (calorimetric, low-temperature limit).", "Measured on TiO2 (phase not stated): Debye temperature 758 K (approximate).", "Measured on TiO2 (P42/mnm): Poisson's ratio 0.28 (296 K, purity 99.6%, sample density 4.01 g/cm3).", "Measured on TiO2 (tetragonal): Young's modulus 280 GPa.", "Measured on TiO2 (phase not stated): Young's modulus 293 GPa.", "Measured on TiO2 (tetragonal): Young's modulus 283 GPa.", "Measured on TiO2 (tetragonal): bulk modulus 210.6 GPa (single crystal, 293 K, Reuss value from single-crystal elastic constants).", "Measured on TiO2 (tetragonal): bulk modulus 210 GPa (single crystal, adiabatic, ultrasonic).", "Measured on TiO2 (rutile, P42/mnm): bulk modulus 215.5 GPa (adiabatic, ultrasonic).", "Measured on TiO2 (rutile, P42/mnm): density 4.26 g/cm³ (specific gravity).", "Measured on TiO2 (phase not stated): density 4.24 g/cm³ (given as specific gravity).", "Measured on TiO2 (phase not stated): density 4.26 g/cm³ (theoretical density).", "Measured on TiO2 (phase not stated): longitudinal speed of sound 9.15 km/s (298 K).", "Measured on TiO2 (rutile, P42/mnm): longitudinal speed of sound 9.21 km/s (isotropic polycrystalline average).", "Measured on TiO2 (phase not stated): longitudinal speed of sound 9.26 km/s (298 K).", "Measured on TiO2 (phase not stated): shear modulus 115 GPa.", "Measured on TiO2 (phase not stated): shear modulus 111 GPa.", "Measured on TiO2 (rutile, P42/mnm): transverse speed of sound 5.04 km/s.", "Measured on TiO2 (rutile, P42/mnm): transverse speed of sound 5.15 km/s (polycrystal).", "Measured on TiO2 (phase not stated): transverse speed of sound 5.13 km/s (298 K)."], "ground_state": {"method": "r²SCAN", "program": "dft", "energy_above_hull_meV_per_atom": 135, "magnetic_order": "none"}, "notes_on_the_results": {"notes": ["The crystal is so anisotropic that its polycrystal's shear modulus, and what follows from that, is only a rough guide.", "The remaining notes are on the crystal's structure and ground state.", "The crystal's relaxation moved far from the starting structure.", "The crystal lies 135 meV per atom above another structure of this formula, a measured one (COD 7206075) in space group I4_1/amd.", "Another structure of this formula, a measured one (COD 9001681) in space group P4_2/mnm, lies 121 meV per atom below the crystal."]}, "run_times": {"this_property": ["r²SCAN relaxation in a fixed cell for the elastic constants, 4 runs (9 atoms, 135 k-points): from 12 s (5 steps) to 21 s (6 steps) on 16 vCPUs, summing to 57 s.", "r²SCAN relaxation in a fixed cell for the elastic constants (9 atoms, 135 k-points, 1 step): 10 s on 4 vCPUs (Intel Xeon).", "Together these used 16 vCPU-minutes."]}}